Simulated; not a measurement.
{"material": "amorphous SiO₂/largely crystalline HfO₂ with an oxide layer of 75% Mo and 25% In", "family": "dipole layers between amorphous silica and largely crystalline hafnia", "design": {"dopant": "Mo", "codopant": "In", "share": 25}, "added_cations_1e14_per_cm2": {"In": 1.81, "Mo": 5.44}, "method": "Learned potentials made this structure. NEP89 quenched the two films, and PET-MAD relaxed them, and then, with every mass set to 25 u, melted the middle of the stack at 5000 K, held it at 3200 K for 4.5 ps, cooled it to 1400 K in 9 ps and then to 100 K, and relaxed it. r²SCAN at 500 eV (PAW, Γ point, dipole correction) then relaxed it for up to 12 steps, towards 0.12 eV/Å. Atoms tagged 0 stayed where the potentials put them, and those tagged 2 moved as one body. The undoped stacks' and crystalline oxides' values were calculated beforehand in the DFT code, with the same PAW files. A threshold shift is the vacuum step of a blank, which is the same stack with a layer of HfO₂, less this stack's.", "check_against_measurements": "This method missed its check: for six elements, differences between mean shifts were 0.32 V off, where 0.25 was allowed and predicting no change gives 0.44. That supports a large change's direction, and not its size. The other quantities are unchecked. No measured shift was compared for In. No measured shift was compared for Mo.", "limits": "There is no silicon channel, gate metal or fixed charge, and the layer was put at the interface by hand. The potentials have no explicit long-range electrostatics. PET-MAD's energies favour large dipoles more than r²SCAN's do, so it probably exaggerates differences between layers. The slab's free faces can set its gap. The melt's height is fixed by an assumed volume for each oxide, which the added thickness mostly repeats.", "note": "This is one small glass. Its step scatters from glass to glass by 0.6 to 1.2 V, depending on the layer, so only the mean of many is a prediction. A state's shares are as the DFT code divides it among the atoms, and another division would give other shares.", "zero_of_the_shifts": "The blank only adds HfO₂ to HfO₂, which should shift nothing, yet its vacuum step lies 0.26 ± 0.05 V from that of the stack with no layer, for an unknown cause. So the zero of these shifts is unsure by about that much, and those from the blank were mostly more negative than the measured ones.", "threshold_shift_of_all_cells_V": {"mean": -0.289, "standard_error": 0.073, "cells": 125, "mean_from_the_stack_with_no_layer": -0.028}, "r2SCAN": {"vacuum_step_hafnia_less_silica_eV": -1.056, "slab_gap_eV": 2.308, "highest_filled_state_shares": {"O": 0.95, "Si": 0.0, "Hf": 0.05, "Mo": 0.01, "In": 0.0}, "lowest_empty_state_shares": {"O": 0.35, "Si": 0.0, "Hf": 0.06, "Mo": 0.59, "In": 0.0}, "threshold_shift_V": -0.634, "largest_force_left_eV_per_angstrom": 0.2, "dopants": {"In": {"effective_coordination_number": 5.31, "oxygen_bond_angstrom": 2.157, "share_of_its_oxygens_on_Si": 0.2, "share_of_its_oxygens_on_Hf": 0.5}, "Mo": {"effective_coordination_number": 3.93, "oxygen_bond_angstrom": 1.783, "share_of_its_oxygens_on_Si": 0.08, "share_of_its_oxygens_on_Hf": 0.52}}, "Si_O_Si_bridges": 45, "oxygens_on_one_Si": 6, "O_O_bonds": 0}, "structure_from_the_learned_potentials": {"cell_angstrom": [10.5, 10.5, 30.0], "elements": "O O O O O O O O O Si O O Si Si O Si Si Si O O O O O O O Si O O O O O Si O O O O O O O O O O Si Si Si O Si O O O Si O O O Si Si O O Si Si Si O Si O Si Si O O Si O Si Si O Hf O O O O O O O Hf Hf O O O Hf Hf O Hf O O O Hf Hf O Hf O O O Hf O O O O O O Hf O O O O Hf O O Hf O Hf Hf O O O O Hf O Hf O O O O O Hf O Hf Hf O Hf Hf O Hf O Hf O O O O O O O Mo O O Mo In O O O O O O O Mo O O Mo O O O O O Mo In Mo", "tags": "10010001001010111010110111011000110111100011001000000010111011111011000022212112122111212112221111111212121121222111112212211211122222122122212211111111111111111111111111111", "positions_angstrom": [[7.742, 8.078, 11.354], [7.977, 2.748, 6.7], [0.426, 9.484, 7.282], [3.056, 8.044, 13.892], [2.584, 2.646, 5.572], [4.185, 0.449, 6.033], [9.515, 9.741, 5.095], [1.534, 5.796, 9.643], [2.039, 4.202, 7.598], [7.746, 1.691, 7.895], [10.296, 10.17, 12.133], [6.371, 1.012, 7.438], [2.649, 1.231, 9.3], [0.568, 9.525, 5.656], [3.25, 2.659, 9.811], [5.381, 5.319, 9.454], [1.344, 6.369, 11.141], [9.56, 9.828, 8.07], [6.552, 0.113, 9.925], [1.297, 8.131, 5.158], [8.733, 6.304, 9.788], [3.85, 0.214, 9.576], [8.597, 4.931, 5.458], [9.502, 9.047, 9.53], [7.549, 2.329, 9.388], [2.372, 4.409, 13.121], [0.085, 3.268, 6.07], [7.792, 9.936, 13.673], [6.075, 6.636, 10.024], [8.351, 9.051, 7.314], [9.152, 0.88, 7.9], [5.559, 10.349, 6.691], [3.705, 4.885, 16.44], [0.02, 7.335, 11.25], [2.138, 6.81, 7.334], [2.532, 10.101, 12.399], [1.414, 0.794, 10.284], [5.467, 2.082, 11.258], [1.256, 5.086, 12.139], [9.245, 4.48, 8.042], [2.243, 1.184, 7.724], [7.773, 6.522, 7.409], [9.124, 7.731, 10.465], [3.698, 6.993, 12.842], [9.147, 3.828, 6.534], [1.614, 5.299, 5.275], [4.201, 3.09, 11.066], [8.038, 7.598, 5.072], [1.598, 0.23, 5.322], [6.657, 4.666, 8.669], [1.607, 3.85, 6.08], [4.051, 5.562, 8.592], [10.165, 6.702, 6.438], [6.602, 9.758, 5.551], [6.848, 1.541, 10.617], [1.216, 6.734, 5.999], [9.863, 0.631, 19.332], [3.466, 5.547, 13.521], [5.18, 9.843, 9.476], [2.69, 1.112, 6.155], [6.135, 7.688, 11.234], [2.759, 7.109, 11.503], [1.272, 0.475, 11.882], [5.11, 8.802, 10.678], [3.099, 9.663, 13.867], [8.066, 5.465, 8.59], [4.906, 4.495, 10.747], [7.965, 1.519, 11.825], [8.619, 6.443, 6.036], [5.19, 9.317, 7.923], [2.451, 5.576, 8.346], [8.099, 9.102, 5.702], [5.562, 3.924, 23.11], [4.093, 7.425, 24.498], [2.797, 2.178, 24.872], [2.101, 10.34, 15.03], [5.239, 9.174, 24.923], [1.675, 9.177, 21.28], [7.069, 5.583, 21.162], [8.092, 3.926, 22.92], [4.181, 5.875, 21.096], [6.679, 5.674, 23.401], [1.428, 2.178, 23.398], [2.018, 10.376, 19.025], [10.284, 3.69, 19.353], [2.392, 7.511, 16.564], [1.429, 9.176, 23.395], [0.311, 9.265, 19.557], [10.49, 2.174, 24.924], [2.976, 0.285, 20.724], [3.301, 3.262, 12.382], [2.798, 9.179, 24.87], [2.796, 5.68, 24.871], [4.092, 0.424, 24.5], [8.686, 3.79, 20.828], [6.155, 1.141, 15.436], [2.989, 4.072, 20.804], [9.49, 9.197, 21.133], [7.111, 0.412, 19.248], [7.881, 3.036, 19.107], [5.701, 9.419, 19.187], [2.842, 7.426, 22.913], [8.993, 8.331, 18.855], [5.237, 5.674, 24.923], [5.227, 2.494, 17.543], [8.047, 5.677, 24.877], [4.818, 3.759, 19.894], [6.051, 2.185, 19.49], [0.312, 3.927, 23.111], [6.937, 9.269, 21.244], [0.313, 7.427, 23.11], [10.491, 9.176, 24.923], [9.343, 7.426, 24.503], [0.687, 2.026, 16.753], [10.434, 5.848, 17.657], [9.669, 2.167, 17.988], [1.632, 5.589, 21.31], [8.158, 7.614, 20.707], [4.091, 3.924, 24.501], [8.092, 0.426, 22.918], [4.124, 8.894, 20.455], [8.049, 2.178, 24.878], [8.094, 7.425, 22.919], [1.361, 1.953, 14.892], [3.486, 2.102, 15.271], [6.68, 2.176, 23.403], [8.996, 8.625, 15.583], [4.681, 0.762, 19.86], [9.507, 5.849, 20.42], [2.842, 0.426, 22.914], [5.564, 0.426, 23.111], [9.345, 0.425, 24.502], [0.314, 0.426, 23.107], [1.428, 5.678, 23.397], [2.847, 7.384, 20.785], [5.239, 2.175, 24.928], [6.68, 9.176, 23.4], [8.435, 0.485, 20.879], [5.566, 7.425, 23.11], [9.342, 3.925, 24.504], [8.048, 9.178, 24.876], [5.643, 5.704, 19.72], [2.84, 3.926, 22.916], [10.49, 5.676, 24.925], [5.311, 7.184, 12.553], [8.684, 3.553, 16.614], [4.63, 10.024, 14.146], [8.041, 6.073, 15.56], [0.279, 9.303, 17.452], [5.128, 2.467, 15.804], [6.964, 9.068, 17.325], [9.481, 2.146, 21.416], [0.496, 5.503, 19.196], [5.65, 9.352, 15.751], [6.505, 7.528, 19.498], [4.109, 6.713, 18.653], [1.628, 3.827, 14.411], [6.558, 5.204, 17.861], [2.136, 4.697, 19.027], [2.274, 2.189, 21.082], [5.189, 7.222, 15.882], [8.928, 0.517, 13.063], [4.416, 9.61, 17.488], [6.889, 2.198, 21.314], [3.846, 6.544, 16.834], [6.117, 3.951, 15.204], [1.263, 7.362, 19.448], [1.121, 1.719, 12.856], [9.606, 1.375, 14.413], [8.752, 0.601, 16.899], [7.409, 4.744, 16.349], [2.339, 9.622, 17.059], [8.873, 9.325, 17.101]]}, "structure_after_r2SCAN": {"cell_angstrom": [10.5, 10.5, 30.0], "elements": "O O O O O O O O O Si O O Si Si O Si Si Si O O O O O O O Si O O O O O Si O O O O O O O O O O Si Si Si O Si O O O Si O O O Si Si O O Si Si Si O Si O Si Si O O Si O Si Si O Hf O O O O O O O Hf Hf O O O Hf Hf O Hf O O O Hf Hf O Hf O O O Hf O O O O O O Hf O O O O Hf O O Hf O Hf Hf O O O O Hf O Hf O O O O O Hf O Hf Hf O Hf Hf O Hf O Hf O O O O O O O Mo O O Mo In O O O O O O O Mo O O Mo O O O O O Mo In Mo", "tags": "10010001001010111010110111011000110111100011001000000010111011111011000022212112122111212112221111111212121121222111112212211211122222122122212211111111111111111111111111111", "positions_angstrom": [[7.804, 8.116, 11.285], [7.977, 2.748, 6.7], [0.426, 9.484, 7.282], [3.341, 8.146, 13.803], [2.584, 2.646, 5.572], [4.185, 0.449, 6.033], [9.515, 9.741, 5.095], [1.565, 5.777, 9.662], [2.039, 4.202, 7.598], [7.746, 1.691, 7.895], [10.41, 10.174, 12.204], [6.371, 1.012, 7.438], [2.632, 1.251, 9.318], [0.568, 9.525, 5.656], [3.331, 2.663, 9.75], [5.392, 5.341, 9.437], [1.407, 6.408, 11.142], [9.56, 9.828, 8.07], [6.487, 0.1, 9.865], [1.297, 8.131, 5.158], [8.777, 6.3, 9.772], [3.771, 0.16, 9.579], [8.597, 4.931, 5.458], [9.543, 9.056, 9.52], [7.546, 2.309, 9.397], [2.488, 4.499, 13.11], [0.085, 3.268, 6.07], [7.755, 9.582, 13.734], [6.122, 6.672, 9.937], [8.351, 9.051, 7.314], [9.152, 0.88, 7.9], [5.559, 10.349, 6.691], [4.552, 4.829, 16.155], [0.076, 7.355, 11.22], [2.138, 6.81, 7.334], [2.705, 10.195, 12.357], [1.438, 0.939, 10.403], [5.488, 2.099, 11.254], [1.326, 5.169, 12.186], [9.245, 4.48, 8.042], [2.243, 1.184, 7.724], [7.773, 6.522, 7.409], [9.186, 7.728, 10.428], [3.841, 7.041, 12.751], [9.147, 3.828, 6.534], [1.614, 5.299, 5.275], [4.236, 3.112, 11.028], [8.038, 7.598, 5.072], [1.598, 0.23, 5.322], [6.657, 4.666, 8.669], [1.607, 3.85, 6.08], [4.051, 5.562, 8.592], [10.165, 6.702, 6.438], [6.602, 9.758, 5.551], [6.828, 1.485, 10.594], [1.216, 6.734, 5.999], [10.543, 0.74, 19.188], [3.628, 5.604, 13.437], [5.118, 9.827, 9.467], [2.69, 1.112, 6.155], [6.209, 7.708, 11.159], [2.828, 7.156, 11.463], [1.35, 0.522, 12.002], [5.105, 8.779, 10.664], [3.481, 9.758, 13.73], [8.066, 5.465, 8.59], [4.933, 4.53, 10.744], [7.913, 1.246, 11.778], [8.619, 6.443, 6.036], [5.19, 9.317, 7.923], [2.451, 5.576, 8.346], [8.099, 9.102, 5.702], [6.268, 4.052, 22.927], [4.798, 7.553, 24.314], [3.502, 2.306, 24.689], [2.668, 10.446, 15.004], [5.945, 9.302, 24.74], [2.369, 9.312, 21.099], [7.78, 5.691, 20.954], [8.797, 4.054, 22.737], [4.879, 6.028, 20.822], [7.384, 5.802, 23.218], [2.134, 2.306, 23.214], [2.697, 10.472, 18.824], [10.984, 3.838, 19.223], [3.075, 7.438, 16.386], [2.135, 9.304, 23.212], [0.97, 9.386, 19.373], [11.196, 2.302, 24.741], [3.665, 0.403, 20.506], [3.299, 3.289, 12.322], [3.503, 9.307, 24.687], [3.501, 5.809, 24.688], [4.798, 0.553, 24.317], [9.381, 3.941, 20.659], [6.601, 1.309, 15.202], [3.693, 4.198, 20.6], [10.186, 9.304, 20.971], [7.785, 0.509, 19.038], [8.557, 3.166, 18.942], [6.375, 9.515, 18.892], [3.548, 7.554, 22.73], [9.641, 8.488, 18.682], [5.943, 5.802, 24.74], [5.899, 2.632, 17.366], [8.752, 5.806, 24.693], [5.522, 3.87, 19.722], [6.731, 2.278, 19.311], [1.018, 4.055, 22.928], [7.63, 9.394, 21.067], [1.019, 7.555, 22.927], [11.196, 9.304, 24.74], [10.049, 7.554, 24.32], [1.357, 2.09, 16.712], [11.122, 5.956, 17.472], [10.332, 2.325, 17.913], [2.338, 5.716, 21.119], [8.842, 7.749, 20.512], [4.797, 4.052, 24.318], [8.798, 0.554, 22.735], [4.791, 8.98, 20.155], [8.754, 2.306, 24.694], [8.799, 7.553, 22.735], [2.066, 2.057, 14.92], [4.098, 2.348, 15.071], [7.385, 2.305, 23.22], [9.764, 9.0, 15.272], [5.35, 0.852, 19.593], [10.226, 6.01, 20.235], [3.548, 0.555, 22.731], [6.27, 0.555, 22.927], [10.05, 0.553, 24.318], [1.019, 0.554, 22.923], [2.133, 5.806, 23.214], [3.519, 7.526, 20.641], [5.944, 2.303, 24.744], [7.386, 9.304, 23.217], [9.098, 0.588, 20.701], [6.272, 7.553, 22.926], [10.048, 4.054, 24.321], [8.754, 9.307, 24.692], [6.375, 5.804, 19.491], [3.545, 4.055, 22.733], [11.195, 5.805, 24.742], [5.456, 7.143, 12.472], [9.462, 3.702, 16.466], [5.029, 10.097, 13.857], [8.858, 6.207, 15.361], [0.939, 9.367, 17.28], [5.739, 2.722, 15.64], [7.657, 9.177, 17.02], [10.134, 2.273, 21.222], [1.203, 5.659, 19.013], [6.287, 9.443, 15.371], [7.182, 7.652, 19.314], [4.921, 6.745, 18.297], [1.878, 3.95, 14.466], [7.322, 5.338, 17.621], [2.825, 4.812, 18.823], [2.997, 2.313, 20.871], [5.834, 7.308, 15.552], [8.835, 0.255, 13.04], [5.108, 9.662, 17.2], [7.546, 2.288, 21.129], [4.581, 6.525, 16.532], [6.917, 4.053, 14.991], [1.99, 7.49, 19.242], [1.234, 1.657, 13.117], [9.229, 1.37, 14.212], [9.431, 0.765, 16.784], [8.191, 4.873, 16.122], [3.014, 9.561, 16.919], [9.534, 9.497, 16.868]]}, "run_times": ["melt and quench of 2 cells with the learned potential PET-MAD, 64 runs (173 atoms): 3,303 to 6,552 s each on 4 vCPUs (AMD EPYC).", "r²SCAN relaxation, 128 runs (173 atoms): 122 to 1,024 s each on 16 vCPUs (AMD EPYC, Intel Xeon).", "HSE06 single point, 3 runs (173 atoms): 577 to 1,211 s each on 16 vCPUs (AMD EPYC, Intel Xeon)."]}